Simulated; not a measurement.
{"formula": "CuHfSnS4", "space_group": "Imma", "property": "Mössbauer parameters", "of": {"nucleus": "119Sn"}, "method": {"name": "r²SCAN", "program": "dft", "known_error": "In our tests its isomer shifts missed 27 measured ones by 0.12 mm/s on average, and its splittings were typically a quarter off, and too large for tin(II)."}, "notes": ["The parameters are for atoms at rest. Velocities are for the γ ray of 23.87 keV. The splitting has the sign of eQVzz, for the excited level's tabulated quadrupole moment Q of −132 mb (Stone, IAEA, INDC(NDS)-0833, 2021).", "The isomer shift is against CaSnO₃ or SnO₂, from the density at the nucleus by a straight line that is fitted to the measured shifts of 27 sites. How well it ranks similar crystals hasn't been tested.", "Spin–orbit coupling is left out, which can move the gradients at and beside Hf and Sn. In our tests it moved some heavy elements' by next to nothing, and Bi's in Bi₂Se₃ by over half."], "structure": {"cell": {"a": 7.352, "b": 7.432, "c": 10.743}, "sites": [["Cu", "4e", 0, 0.25, 0.6237], ["Hf", "4c", 0.25, 0.25, 0.25], ["Sn", "4a", 0, 0, 0], ["S", "8h", 0, 0.0085, 0.249], ["S", "8i", 0.2415, 0.25, 0.4856]], "relaxed_in": "r²SCAN", "starting_structure": "a calculated one from the Alexandria database"}, "values": {"sites": {"Sn": {"isomer_shift_mm_per_s": 2.58, "quadrupole_splitting_mm_per_s": -0.22, "Vzz_1e21_V_per_m2": 2.63, "asymmetry": 0.31, "Vzz_axis": "towards a neighbouring S"}}}, "ground_state": {"method": "r²SCAN", "program": "dft", "energy_above_hull_meV_per_atom": 61, "magnetic_order": "none"}, "notes_on_the_results": {"notes": ["By Löwdin's projections, Sn's valence shell holds 1.54 s and 1.82 p electrons, of which the p orbital along the axis of Vzz holds 0.60 electrons, and the two across it 0.61 each on average. These counts move charge from anions to cations, so they compare only between sites with like neighbours, and to about 0.03 electron. In our tests an imbalance of under 0.2 electron followed the gradient poorly. In a few test crystals an s electron was worth about +3.6 mm/s of shift, and a p electron −0.4."]}, "run_times": {"this_property": ["r²SCAN single point with electric field gradients, 2 runs (14 atoms): 13 s (300 k-points) and 45 s (9×9×9 k-mesh) on 16 vCPUs.", "r²SCAN single point (14 atoms, 300 k-points): 12 s on 16 vCPUs (AMD EPYC).", "Together these used 19 vCPU-minutes."]}}